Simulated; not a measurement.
{"formula": "LiAlSi2O6·H2O", "space_group": "P1", "property": "elastic stiffness", "method": {"name": "r²SCAN, from the stresses under strains of about 1% with the atoms relaxed, at 0 K", "program": "dft", "known_error": "In our tests of r²SCAN on semiconductors and insulators without moments, the bulk modulus was typically 6% from the measured one (167 crystals), and the shear modulus 4%, mostly too high (57)."}, "notes": ["The constants are the independent ones, in Voigt's notation, with x along a and y in the plane of a and b.", "The first three moduli are a polycrystal's, as Hill's means of Reuss's and Voigt's bounds, and they give the sound speeds and the Debye temperature. The hydrostatic bulk modulus is a single crystal's, in the limit of zero pressure. The minimum conductivity is Cahill's estimate of what vibrations alone would carry in the same solid fully disordered, at high temperature, and isn't the crystal's.", "An elastically stable crystal can still have unstable vibrations.", "The remaining notes are on the crystal's structure and ground state.", "The gap in r²SCAN is typically 20 to 30% too narrow, by our tests."], "caution": "The crystal's structure or ground state is in some doubt; see the notes after the results.", "values": {"bulk_modulus_GPa": 57.6, "shear_modulus_GPa": 37.0, "young_modulus_GPa": 91.5, "poisson_ratio": 0.24, "elastically_stable": true, "elastic_constants_GPa": {"C11": 115, "C12": 20.4, "C13": 28.6, "C22": 125, "C23": 43.6, "C33": 99.8, "C44": 37.4, "C55": 46.6, "C66": 25.7, "C14": -4.7, "C15": -0.1, "C16": -1.9, "C24": -10.9, "C25": 3.5, "C26": -1.8, "C34": -3.9, "C35": 1.3, "C36": -0.7, "C45": 3.1, "C46": -0.7, "C56": -2.1}, "density_g_per_cm3": 2.3, "hydrostatic_bulk_modulus_GPa": 56.8, "bulk_modulus_bounds_GPa": [56.8, 58.3], "shear_modulus_bounds_GPa": [35.7, 38.4], "universal_anisotropy_index": 0.41, "bulk_over_shear_modulus": 1.55, "young_moduli_along_x_y_z_GPa": [106, 103, 80.5], "linear_compressibilities_along_x_y_z_per_TPa": [6.43, 5.12, 6.08], "longitudinal_sound_speed_km_per_s": 6.81, "transverse_sound_speed_km_per_s": 4.01, "mean_sound_speed_km_per_s": 4.44, "debye_temperature_K": 589, "minimum_lattice_thermal_conductivity_W_per_m_K": 1.6}, "measured": ["Measured: density 2.28 g/cm³ (bikitaite, calculated from X-ray cell)."], "structure": {"cell": {"a": 4.932, "b": 7.627, "c": 8.593, "alpha": 114.5, "beta": 90.02, "gamma": 90.13}, "sites": [["Li", "1a", 0, 0, 0], ["Li", "1a", 0.4977, 0.7185, 0.386], ["Al", "1a", 0.0086, 0.9348, 0.3195], ["Al", "1a", 0.496, 0.9648, 0.7994], ["H", "1a", 0.2962, 0.3791, 0.217], ["H", "1a", 0.4366, 0.3867, 0.379], ["H", "1a", 0.7936, 0.3356, 0.1704], ["H", "1a", 0.9391, 0.33, 0.0103], ["Si", "1a", 0.4286, 0.3851, 0.8073], ["Si", "1a", 0.5089, 0.8082, 0.0793], ["Si", "1a", 0.9305, 0.3687, 0.5957], ["Si", "1a", 0.9962, 0.7742, 0.5921], ["O", "1a", 0.0319, 0.1793, 0.4408], ["O", "1a", 0.1127, 0.4141, 0.7668], ["O", "1a", 0.3173, 0.8252, 0.6113], ["O", "1a", 0.3307, 0.8384, 0.2468], ["O", "1a", 0.3727, 0.9137, 0.9687], ["O", "1a", 0.457, 0.43, 0.2885], ["O", "1a", 0.4536, 0.2076, 0.858], ["O", "1a", 0.5337, 0.5772, 0.9658], ["O", "1a", 0.612, 0.3544, 0.64], ["O", "1a", 0.8112, 0.8936, 0.1378], ["O", "1a", 0.8403, 0.9011, 0.7698], ["O", "1a", 0.869, 0.8131, 0.4351], ["O", "1a", 0.9568, 0.2873, 0.1012], ["O", "1a", 0.9549, 0.5461, 0.54]], "relaxed_in": "r²SCAN", "starting_structure": "a measured one from the Crystallography Open Database"}, "ground_state": {"method": "r²SCAN", "program": "dft", "energy_above_hull_meV_per_atom": 2, "magnetic_order": "none"}, "notes_on_the_results": {"notes": ["The remaining notes are on the crystal's structure and ground state.", "Learned potentials relaxed some other structures of this formula and put them higher, and DFT didn't calculate them, so one may still be lower."]}, "run_times": {"this_property": ["r²SCAN relaxation in a fixed cell for the elastic constants, 13 runs (26 atoms, 72 k-points): from 20 s (3 steps) to 1.8 min (7 steps) on 16 vCPUs, summing to 9.3 min."]}}